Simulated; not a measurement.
{"material": "amorphous Hf₄₇La₂₉Ta₁₅Si₉ oxide", "family": "amorphous high-κ oxides", "design": {"base": "Hf", "second": "Si", "second_percent": 9, "third": "Ta", "third_percent": 15, "fourth": "La", "fourth_percent": 29, "nitrogen": 0}, "nominal_atomic_percent": {"Hf": 16.04, "La": 9.9, "O": 65.87, "Si": 3.07, "Ta": 5.12}, "method": "One cell of this glass, which learned potentials quenched from the melt and DFT then relaxed. One cell's values scatter about the glass's. Springs kept the hot anions from pairing. So fast a quench leaves more disorder than a real glass has, and the composition may really crystallise or unmix. VASP then calculated the cells in r²SCAN+rVV10 at one k-point, without spin. A cell counts as relaxed if no force is over 0.15 eV/Å. A learned potential proposes how the ions follow a strain or a field, and directions in which it slides are pinned. That can leave one cell's modulus a fifth too high. The moduli are Voigt's averages, an upper bound. Neighbours are counted within 1.32 times the cation's usual distance to its three nearest anions, and their means are over the cations. The mean bond length averages each kind of bond's median. The formation energy is from the elements' crystals and molecules, whose runs had their own cutoff and k-meshes, with no correction. The electrons' responses are plain r²SCAN's. The spectrum is of independent electrons on a finer mesh, with the empty bands raised by HSE06's shift. Tauc's line is fitted where α is 30,000 to 200,000 per cm, and no gap is given where it ends well below the cells' lowest transitions. The index is at 633 nm, from ε∞ in a finite field, with that spectrum's dispersion.", "check_against_measurements": {"summary": "Against measurements on dense films and bulk glasses of oxides and oxynitrides, this method's mean error, and its root-mean-square error in a change, were: density 1% low and 5% (45 cases); Young's modulus 18% low and 21% (29 cases); index 1% high and 3% (34 cases); dielectric constant κ 3% low and 37% (76 cases); Tauc gap 13% low and 23% (31 cases, and 1 with no value). Over amorphous materials of all sorts, they were 1% high and 2% for 50 bond lengths, and 1% high and 13% for 53 coordination numbers. No formation energy or thermal conductivity was compared.", "properties": {"density": {"bar": "met", "least_change_taken_as_resolved": "12%"}, "Young's modulus": {"bar": "missed, with an error in a change of 21% (23% among films), against a bar of 11% and 64% for predicting no change", "least_change_taken_as_resolved": "26%"}, "refractive index": {"bar": "missed, with an error in a change of 4.1% among films, against a bar of 3.5% and 19% for predicting no change", "least_change_taken_as_resolved": "7%"}, "dielectric constant κ": {"bar": "missed, with an error in a change of 37% (45% among films), against a bar of 15% and 90% for predicting no change", "least_change_taken_as_resolved": "57%"}, "Tauc gap": {"bar": "missed, with an error in a change of 23%, against a bar of 9% and 39% for predicting no change", "least_change_taken_as_resolved": "26%"}, "mean bond length": {"bar": "missed, with an error in a change of 2.7% among films, against a bar of 2% and 22% for predicting no change", "least_change_taken_as_resolved": "4%"}, "mean coordination number": {"bar": "missed, with an error in a change of 13% (15% among films), against a bar of 10% and 69% for predicting no change", "least_change_taken_as_resolved": "17%"}}}, "atoms_in_the_cell": {"Hf": 16, "La": 9, "O": 64, "Si": 3, "Ta": 5}, "density_g_per_cm3": 7.443, "youngs_modulus_gpa": 106.898, "mean_coordination": 6.091, "mean_bond_length_angstrom": 2.169, "formation_energy_ev_per_atom": -3.57, "bulk_modulus_gpa": 90.983, "shear_modulus_gpa": 40.983, "failures": [], "structure_from_the_learned_potential": {"cubic_cell_side_angstrom": 11.166, "positions_angstrom": {"Hf": [[3.66, 0.127, 10.038], [0.163, 7.689, 6.636], [2.55, 3.685, 10.463], [9.257, 5.23, 6.366], [4.964, 0.624, 6.333], [8.505, 3.808, 9.594], [2.277, 5.037, 7.04], [0.463, 10.514, 8.183], [5.231, 3.16, 8.212], [8.27, 2.635, 1.526], [1.022, 5.532, 4.121], [11.096, 2.951, 7.614], [8.482, 10.168, 6.529], [6.403, 9.872, 0.227], [5.091, 5.091, 5.467], [9.1, 5.852, 2.804]], "La": [[1.978, 7.804, 9.79], [4.606, 1.77, 2.347], [9.084, 7.586, 9.421], [7.662, 2.686, 5.131], [5.602, 6.309, 10.638], [6.163, 7.91, 3.175], [0.923, 2.138, 2.13], [10.441, 9.349, 3.607], [3.135, 8.652, 5.56]], "O": [[9.95, 5.857, 4.556], [7.151, 3.221, 8.264], [2.352, 10.259, 8.968], [5.463, 10.318, 9.507], [7.978, 2.134, 10.719], [7.093, 5.852, 2.282], [10.87, 5.842, 1.932], [7.013, 10.077, 2.235], [3.042, 0.183, 5.816], [3.091, 3.673, 1.438], [7.465, 8.748, 7.531], [4.462, 1.279, 8.329], [5.579, 4.034, 3.739], [7.277, 4.963, 5.828], [9.707, 3.188, 6.144], [2.281, 6.07, 2.632], [5.028, 0.201, 0.558], [2.641, 1.731, 10.624], [0.036, 8.489, 8.662], [0.396, 5.475, 6.317], [10.047, 2.175, 9.218], [2.645, 0.368, 1.992], [4.481, 3.951, 9.896], [1.032, 9.13, 2.044], [10.946, 6.379, 10.532], [1.57, 3.998, 8.712], [11.158, 10.997, 10.222], [9.494, 6.957, 7.275], [1.614, 3.131, 6.31], [8.795, 7.813, 2.894], [5.09, 6.971, 5.121], [0.538, 1.054, 7.1], [9.331, 4.382, 0.442], [2.933, 5.256, 5.139], [9.827, 4.546, 8.286], [4.359, 4.838, 7.35], [4.556, 7.51, 8.826], [4.73, 5.635, 1.84], [1.231, 9.464, 6.602], [0.59, 3.728, 3.579], [9.943, 9.041, 5.801], [7.231, 1.542, 2.858], [6.867, 8.275, 9.975], [2.086, 7.008, 7.521], [5.301, 0.429, 4.26], [8.887, 0.034, 4.514], [0.96, 7.628, 4.713], [9.478, 10.771, 8.144], [7.039, 9.336, 4.854], [5.287, 2.675, 6.162], [3.793, 9.029, 3.273], [7.039, 0.509, 6.223], [8.635, 3.809, 3.104], [8.304, 10.452, 10.82], [2.917, 5.821, 0.001], [5.591, 8.212, 0.965], [3.157, 9.41, 0.056], [2.844, 2.178, 3.947], [6.321, 3.534, 1.261], [7.633, 5.617, 9.81], [0.727, 3.968, 0.284], [9.879, 1.354, 1.08], [0.56, 0.66, 4.111], [4.913, 9.758, 6.897]], "Si": [[5.99, 4.687, 2.32], [3.132, 5.311, 1.557], [10.819, 5.172, 0.429]], "Ta": [[9.531, 0.672, 10.435], [2.739, 9.707, 1.869], [7.104, 10.937, 3.895], [5.764, 8.854, 8.363], [1.763, 1.459, 5.267]]}}, "structure_relaxed_by_dft": {"cubic_cell_side_angstrom": 11.093, "positions_angstrom": {"Hf": [[3.646, 0.147, 9.95], [0.142, 7.644, 6.612], [2.579, 3.683, 10.408], [9.143, 5.217, 6.357], [4.796, 0.656, 6.268], [8.462, 3.772, 9.55], [2.288, 5.039, 7.041], [0.5, 10.497, 8.037], [5.229, 3.156, 8.152], [8.24, 2.54, 1.494], [0.957, 5.401, 4.116], [11.035, 3.003, 7.587], [8.403, 10.188, 6.513], [6.376, 9.785, 0.229], [5.04, 5.0, 5.415], [9.068, 5.763, 2.757]], "La": [[1.911, 7.779, 9.75], [4.589, 1.756, 2.29], [8.995, 7.57, 9.406], [7.638, 2.637, 5.103], [5.53, 6.262, 10.54], [6.16, 7.828, 3.164], [0.907, 2.034, 1.992], [10.44, 9.342, 3.596], [3.124, 8.469, 5.476]], "O": [[9.859, 5.753, 4.534], [7.154, 3.198, 8.166], [2.337, 10.283, 8.827], [5.468, 10.306, 9.423], [7.927, 2.039, 10.605], [7.082, 5.798, 2.262], [10.92, 5.574, 2.043], [6.981, 9.976, 2.222], [2.881, 0.378, 5.797], [3.066, 3.668, 1.443], [7.403, 8.753, 7.494], [4.424, 1.309, 8.288], [5.561, 3.96, 3.68], [7.191, 4.938, 5.786], [9.624, 3.205, 6.135], [2.286, 6.019, 2.7], [4.978, 0.155, 0.569], [2.649, 1.737, 10.609], [11.083, 8.514, 8.598], [0.373, 5.408, 6.312], [10.035, 2.24, 9.198], [2.61, 0.313, 1.941], [4.502, 3.963, 9.842], [1.109, 8.991, 2.007], [10.866, 6.38, 10.589], [1.568, 4.059, 8.712], [0.072, 10.979, 10.123], [9.389, 6.961, 7.229], [1.699, 3.126, 6.392], [8.866, 7.733, 2.789], [5.069, 6.898, 5.069], [0.376, 1.099, 6.94], [9.269, 4.355, 0.48], [2.898, 5.226, 5.127], [9.757, 4.581, 8.266], [4.356, 4.848, 7.329], [4.461, 7.492, 8.761], [4.727, 5.609, 1.826], [1.27, 9.396, 6.514], [0.702, 3.453, 3.837], [9.917, 9.107, 5.838], [7.145, 1.492, 2.81], [6.772, 8.209, 9.904], [2.031, 6.999, 7.49], [5.21, 0.372, 4.229], [8.785, 0.13, 4.555], [0.898, 7.519, 4.684], [9.338, 10.835, 8.214], [7.084, 9.237, 4.841], [5.221, 2.709, 6.102], [3.839, 8.957, 3.264], [6.904, 0.513, 6.191], [8.6, 3.716, 3.078], [8.313, 10.253, 10.772], [2.872, 5.82, 0.034], [5.479, 8.173, 0.972], [3.144, 9.349, 11.046], [2.898, 2.136, 3.832], [6.311, 3.504, 1.183], [7.586, 5.581, 9.782], [0.722, 3.878, 0.243], [9.829, 1.302, 1.046], [0.52, 0.62, 3.955], [4.79, 9.721, 6.825]], "Si": [[5.981, 4.63, 2.27], [3.12, 5.302, 1.587], [10.781, 5.092, 0.463]], "Ta": [[9.463, 0.593, 10.218], [2.811, 9.592, 1.808], [7.02, 10.855, 3.886], [5.684, 8.831, 8.286], [1.637, 1.636, 5.097]]}}, "run_times": ["melt and quench on the learned potential PET-MAD-S 1.6 (with VASP's single points, to correct its pressure), 6 runs (97 to 103 atoms): 11,035 to 12,779 s each on 4 vCPUs (AMD EPYC).", "r²SCAN+rVV10 relaxation in VASP, 6 runs (97 to 103 atoms): 516 to 8,503 s each on 16 vCPUs (AMD EPYC).", "r²SCAN response to a field in VASP, 4 runs (97 to 102 atoms): 1,934 to 3,884 s each on 16 vCPUs (AMD EPYC).", "r²SCAN+rVV10 force constants in VASP, 4 runs (97 to 102 atoms): 859 to 2,258 s each on 16 vCPUs (AMD EPYC).", "r²SCAN+rVV10 elastic constants in VASP, 6 runs (97 to 103 atoms): 1,133 to 2,687 s each on 16 vCPUs (AMD EPYC, Intel Xeon).", "HSE06 levels in VASP, 4 runs (97 to 102 atoms): 313 to 441 s each on 16 vCPUs (AMD EPYC, Intel Xeon).", "r²SCAN optical spectrum in VASP, 4 runs (97 to 102 atoms): 822 to 1,637 s each on 16 vCPUs (AMD EPYC)."]}